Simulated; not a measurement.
{"property": "core-level binding energies and their shifts (XPS)", "surface": "Ir(111), with a quarter layer of O in fcc hollows (2×2)", "species": "AlHMe2 (hydridodimethylaluminium), after a reaction on the surface. It is split into CH3Al (bonded to the surface's Ir and O), H (bonded to the surface's Ir) and CH3 (bonded to the surface's O). Within the adsorbate 1 Al–H and 1 Al–C bonds opened. Within the slab 2 Ir–O bonds opened.", "structure_from": "r²SCAN+rVV10 in our DFT code relaxed it, after a search with a learned potential. That search was for the whole adsorbate and met this product on the way, so other products may lie lower, and the barrier to it wasn't calculated. In that functional it lies at -4.54 eV from the clean slab and the free adsorbate.", "series": ["Core levels of the products of the adsorption of compounds of Al on Ir(111), with a quarter layer of O in fcc hollows (2×2), changing the ligands"], "slab": "The slab was cut from the bulk crystal, with 4 atomic layers. The lowest 2 are held at the bulk's places. Here its cell has 64 Ir, 4 O, Al, 7 H and 2 C in all, on 1.02 nm², which makes 0.98 of the added species per nm².", "definition": "A binding energy is the energy that takes one electron out of that atom's core shell, with the other electrons relaxed and the nuclei held, as in the main line of an X-ray photoelectron spectrum (XPS). It counts from the Fermi level. For a shift from a gas, the clean face's work function is added. A shift is this line less the other, so that a positive one is a higher binding energy. Its initial-state part is the change in the depth of the shell's Kohn–Sham level without a hole, and its final-state part is the rest, which is negative where the hole is better screened. Satellites, multiplets and vibrations are left out.", "method": "Plane-wave PAW DFT in VASP 6.6.1, in r²SCAN, RPBE and PBEsol, all on that one structure, with a cutoff of 450 eV, real-space projectors, Gaussian smearing of 0.15 eV, a shifted 3×3 mesh, and the Coulomb kernel cut off across the vacuum. The PAW files are Ir, O, Al_GW, H and C. Each energy is the difference of two self-consistent total energies, with and without the hole (ΔSCF). The hole is spherical and has no spin, and the rest of the core is frozen. The runs have no spin. The electron goes to the Fermi level. Our own classical correction, for a charge and its mirror image with the calculated dipole, takes out the repulsion of the hole's periodic images. Charges are Bader's, from critic2, and count the hole's own. They're only a rough guide to a shift, since a hole makes its atom's basin swell, and the border between two atoms of one element moves easily. So a species' gain of Bader electrons overstates what the hole draws from the slab, most of all where its atom is bonded to the surface. A bond here is a distance within about 0.4 Å of the sum of two covalent radii. For H that is 0.3 Å, so a line's fragment may be named without an H that bridges to the surface.", "scale": "The calculation gives only differences, so each functional is made to match one measured line of each element, which no shift depends on: Al 2p3/2 at 72.7 eV from the Fermi level in aluminium (as given by Preobrajenski et al., 2021); C 1s at 290.84 eV in CH4 gas (as given by Wang and Chong, 2025); Ir 4f7/2 at 60.8 eV from the Fermi level in iridium (as given by the X-Ray Data Booklet); O 1s at 539.9 eV in H2O gas (as given by Ozaki et al., 2016).", "known_errors": "Our lab check was on faces of metals, clean and with atoms or small molecules. r²SCAN missed 19 measured shifts of the substrate's own top atoms by 0.07 eV on average, or 20% of their mean size (RPBE by 0.06 eV and PBEsol by 0.06 eV), and by 0.1 at most, and had the right sign in 15 of the 15 of 0.2 eV or more. It missed 34 binding energies by 0.20 eV on average, or 0.05% (RPBE by 0.26 eV and PBEsol by 0.27 eV), and by 0.7 at most. In a change of those from one species or surface to another it missed by 0.29 eV, or 23% of the changes' mean size. That met our own marks. It had no case like this one, with such a species on this sort of substrate, so these values' errors may be larger. The scale of Al is set in a metallic crystal, and carries over to other materials less well. On such scales r²SCAN's binding energies of gases were off from measurements by -0.1 to +0.1 eV for Sn, -1.2 to -0.3 eV for Ti, -1.1 to -0.3 eV for Cr, +0.3 to +0.4 eV for Fe and +0.2 to +0.9 eV for Co (at most 0.3%), and no other element was tested. A distance between such a line and another element's has that error too, and shifts between like compounds should be surer. On the molecules by which we chose the PAW files, r²SCAN's shifts differed on average from those of all-electron PySCF, whose whole core relaxes, by 0.15 eV for Al (6%; 6 molecules; 0.09 eV in the final-state part alone), 0.05 eV for C (1%; 10 molecules; 0.03 eV in the final-state part alone) and 0.03 eV for O (2%; 8 molecules; 0.05 eV in the final-state part alone). No all-electron calculation has tested the frozen core of Ir. In tests on Al, Cu or Ru, a line moved by 0.02 eV on average and 0.07 at most with the holes twice as far apart, at the same coverage (6 holes, in PBEsol); by 0.01 eV on average and 0.02 at most with a finer k-mesh (6 holes, in PBEsol); by 0.04 eV on average and 0.14 at most with a cutoff of 600 eV and exact projectors (6 holes, in r²SCAN). At the top of a tall species the holes' distance moved one by 0.11 eV. No thicker slab of a metal was tested. No shift of a surface species from a free molecule was checked against measurements, and such a one also has the error of the face's vacuum level. The lines are for this coverage, and include the field of the species in the other cells. In three PBEsol tests outside metals, a quarter of the coverage moved a line by 0.14 to 0.37 eV, or 14 to 27% of the species' change to the vacuum level. A line also depends on its structure: bonds 0.02 Å shorter moved one molecule's Hf 4f by 0.22 eV.", "substrate": {"about": "Its own lines are of a hole in a supercell of 64 atoms of the bulk crystal, at the slab's calculated lattice. The scales' crystals have lattices of their own, so even a pure metal's line can differ a little from the one that sets its scale.", "binding_energy_eV": {"Ir 4f7/2": {"r²SCAN": 60.81, "RPBE": 60.81, "PBEsol": 60.81}}, "clean_face's_work_function_eV": {"r²SCAN": 5.71, "RPBE": 5.47, "PBEsol": 5.73}, "work_function_with_the_species_in_r²SCAN_eV": 5.02}, "lines": [{"line": "Al 2p3/2", "atom": "Al1", "which_is": "Al in CH3Al, bonded to C, and to O and 2 Ir of the surface", "atoms_like_it_with_itself": 1, "bond_lengths_ang": {"C": [1.94], "surface O": [1.8], "surface Ir": [2.5, 2.55]}, "height_over_the_clean_face's_outermost_heavy_atom_ang": 0.9, "binding_energy_eV": {"r²SCAN": 72.6, "RPBE": 72.66, "PBEsol": 72.59}, "shifts": [{"from": "free AlHMe2's Al bonded to H and 2 C", "eV": {"r²SCAN": -1.5, "RPBE": -1.62, "PBEsol": -1.45}, "initial-state_part_in_r²SCAN_eV": 1.47, "final-state_part_in_r²SCAN_eV": -2.97}], "in_r²SCAN": {"bader_charge_without_and_with_the_hole_e": [2.26, 1.91], "species'_gain_of_bader_electrons_with_the_hole": 1.15, "correction_for_the_hole's_images_already_included_eV": -0.02}}, {"line": "C 1s", "atom": "C2", "which_is": "C in CH3, bonded to 3 H, and to O of the surface", "atoms_like_it_with_itself": 1, "bond_lengths_ang": {"H": [1.09, 1.09, 1.1], "surface O": [1.42]}, "height_over_the_clean_face's_outermost_heavy_atom_ang": 1.8, "binding_energy_eV": {"r²SCAN": 285.55, "RPBE": 285.57, "PBEsol": 285.49}, "shifts": [{"from": "free AlHMe2's C bonded to 3 H and Al", "eV": {"r²SCAN": 1.61, "RPBE": 1.4, "PBEsol": 1.48}, "initial-state_part_in_r²SCAN_eV": 3.39, "final-state_part_in_r²SCAN_eV": -1.78}], "in_r²SCAN": {"bader_charge_without_and_with_the_hole_e": [0.45, -0.61], "species'_gain_of_bader_electrons_with_the_hole": 0.79, "correction_for_the_hole's_images_already_included_eV": -0.09}}, {"line": "C 1s", "atom": "C3", "which_is": "C in CH3Al, bonded to 3 H and Al", "atoms_like_it_with_itself": 1, "bond_lengths_ang": {"H": [1.09, 1.09, 1.09], "Al": [1.94]}, "height_over_the_clean_face's_outermost_heavy_atom_ang": 2.6, "binding_energy_eV": {"r²SCAN": 283.01, "RPBE": 283.17, "PBEsol": 283.15}, "shifts": [{"from": "free AlHMe2's C bonded to 3 H and Al", "eV": {"r²SCAN": -0.94, "RPBE": -1.0, "PBEsol": -0.86}, "initial-state_part_in_r²SCAN_eV": 0.92, "final-state_part_in_r²SCAN_eV": -1.86}], "in_r²SCAN": {"bader_charge_without_and_with_the_hole_e": [-0.72, -1.35], "species'_gain_of_bader_electrons_with_the_hole": 0.34, "correction_for_the_hole's_images_already_included_eV": -0.24}}, {"line": "Ir 4f7/2", "atom": "Ir4", "which_is": "surface Ir bonded to H and 9 Ir, and to Al of the species", "atoms_like_it_with_itself": 1, "bond_lengths_ang": {"H": [1.62], "Ir": "2.72 to 2.77", "species Al": [2.55]}, "height_over_the_clean_face's_outermost_heavy_atom_ang": -1.1, "binding_energy_eV": {"r²SCAN": 60.57, "RPBE": 60.56, "PBEsol": 60.54}, "shifts": [{"from": "the substrate's own line", "eV": {"r²SCAN": -0.24, "RPBE": -0.25, "PBEsol": -0.27}, "initial-state_part_in_r²SCAN_eV": -0.49, "final-state_part_in_r²SCAN_eV": 0.25}], "in_r²SCAN": {"bader_charge_without_and_with_the_hole_e": [-0.25, -0.38], "correction_for_the_hole's_images_already_included_eV": 0.0}}, {"line": "O 1s", "atom": "O5", "which_is": "surface O bonded to Ir, and to C and Al of the species", "atoms_like_it_with_itself": 1, "bond_lengths_ang": {"Ir": [2.15], "species C": [1.42], "species Al": [1.8]}, "height_over_the_clean_face's_outermost_heavy_atom_ang": 0.9, "binding_energy_eV": {"r²SCAN": 531.13, "RPBE": 531.17, "PBEsol": 531.31}, "in_r²SCAN": {"bader_charge_without_and_with_the_hole_e": [-1.27, -0.79], "correction_for_the_hole's_images_already_included_eV": -0.03}}, {"line": "Ir 4f7/2", "atom": "Ir6", "which_is": "surface Ir bonded to 9 Ir, and to Al of the species", "atoms_like_it_with_itself": 1, "bond_lengths_ang": {"Ir": "2.63 to 2.78", "species Al": [2.5]}, "height_over_the_clean_face's_outermost_heavy_atom_ang": -1.2, "binding_energy_eV": {"r²SCAN": 60.41, "RPBE": 60.4, "PBEsol": 60.4}, "shifts": [{"from": "the substrate's own line", "eV": {"r²SCAN": -0.4, "RPBE": -0.4, "PBEsol": -0.41}, "initial-state_part_in_r²SCAN_eV": -0.5, "final-state_part_in_r²SCAN_eV": 0.1}], "in_r²SCAN": {"bader_charge_without_and_with_the_hole_e": [-0.51, -0.62], "correction_for_the_hole's_images_already_included_eV": 0.0}}], "agreement_of_the_functionals": {"shifts_whose_sign_they_agree_on": 5, "shifts_whose_sign_they_disagree_on": 0, "their_mean_span": "0.11 eV, or 12% of the shifts' mean size"}, "clean_face's_top_atoms'_binding_energies_in_r²SCAN_eV": ["O bonded to 3 Ir, 0.0 Å deep: 530.22", "Ir bonded to O and 9 Ir, 1.2 Å deep: 60.71", "Ir bonded to 9 Ir, 1.3 Å deep: 60.08", "Ir bonded to 12 Ir, 3.4 Å deep: 60.88"], "structure": {"about": "In Å, with z along the outward normal. The atoms with lines are numbered, and the rest of the species and the slab's nearest atoms follow.", "cell_ang": [[10.844, 0.0, 0.0], [-5.422, 9.391, 0.0], [0.0, 0.0, 22.0]], "atoms": ["Al1 0.00 0.00 0.00", "C2 -2.19 -1.73 0.91", "C3 0.87 0.22 1.72", "Ir4 -0.41 1.51 -2.02", "O5 -1.64 -0.74 0.06", "Ir6 0.99 -0.88 -2.11", "H 1.75 0.87 1.61", "H 1.22 -0.73 2.12", "H 0.20 0.67 2.45", "H -1.95 -1.47 1.95", "H -3.27 -1.76 0.78", "H -1.77 -2.72 0.68", "H -0.53 1.83 -0.44", "Ir -1.79 -0.88 -2.08", "Ir 2.27 -3.18 -2.14", "Ir 3.63 -0.84 -2.07", "Ir 2.32 -0.06 -4.30", "Ir -0.39 -0.07 -4.28", "Ir 0.95 -2.42 -4.33", "Ir 2.33 1.45 -2.07", "Ir 0.91 3.89 -2.07", "Ir -1.72 3.89 -2.07", "Ir -0.40 -3.23 -2.15", "Ir -3.15 1.47 -2.08", "Ir 0.95 2.26 -4.30", "Ir -1.75 2.26 -4.31", "O -5.82 -1.65 -0.82", "Ir -3.09 -3.20 -2.14", "Ir -4.45 -0.83 -2.08", "O 2.30 3.08 -0.83", "O -3.12 3.08 -0.83"]}, "run_times": ["the ground state of a slab in VASP, in PBEsol and then RPBE and then r²SCAN (78 atoms): 3,322 s on 16 vCPUs (AMD EPYC).", "a core hole of a slab in VASP, in PBEsol and then RPBE and then r²SCAN, 6 runs (78 atoms): 1,973 to 3,491 s each on 16 vCPUs (AMD EPYC, Intel Xeon)."]}